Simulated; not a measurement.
{"formula": "AgCuGeSe3", "space_group": "Cc", "property": "point defect", "of": {"defect": "Cu on Ag's site"}, "method": {"name": "HSE06 supercell at one k-point, with the atoms held where r²SCAN left them after a search in PBEsol, and corrected for its size", "program": "VASP 6.6.1, with our DFT code for the band gap and the permittivities, and pydefect 0.10.1 for the correction", "known_error": "This sort of defect wasn't checked systematically, but donors' levels deeper than 0.1 eV were 0.3 eV from measured ones on average, and anion vacancies' 0.5 eV; those tests had no host whose gap r²SCAN closes."}, "notes": ["Charges from +2 to −2 were calculated, in a supercell of 48 atoms whose images lie 10.8 Å apart. There, at one mean-value k-point, away from Γ, VASP relaxed 15 defect structures with PBEsol, and then, with r²SCAN, the best at each charge that the defect held. A relaxation stops, often at its first step in the second functional, once it is predicted to gain under 4 meV more in the first or 8 meV in the second, and that gain is counted. One that runs out of steps may have up to 50 meV left. The size correction (after Kumagai and Oba) uses a static permittivity of 12.9 to 15.9 by axis, from our DFT code's perturbation theory with r²SCAN. That functional gives this crystal a direct gap of only 0.15 eV, so the permittivity is a rough one, from a coarse k-mesh that avoids the points of high symmetry.", "VASP then ran HSE06 on one of the defect's structures and on the perfect cell, with the atoms held. Those are the states that were stable in r²SCAN or might become so, with any other spin that lay lowest in PBEsol but that neither of the two could hold, and the hybrid hasn't tested any other charge. The valence-band top is the perfect cell's highest level, moved by r²SCAN's step from its k-point to the true top, and the gap of 0.5 eV is HSE06's by our DFT code.", "Where Cu has a partly filled d or f shell, its levels are less sure, since its structures and spins come from semilocal functionals, and a hybrid too can misplace such a shell.", "An electron that might trap itself beside it wasn't sought. Only the nearest neighbours are listed, so longer bonds may be left out.", "The remaining notes are on the crystal's structure and ground state.", "r²SCAN puts Cu's and Ag's filled d levels too high, so such a compound's gap is typically 0.6 to 1.1 eV too narrow, and can close."], "structure": {"cell": {"a": 7.029, "b": 12.172, "c": 7.079, "beta": 111.36}, "sites": [["Ag", "4a", 0, 0.2505, 0], ["Cu", "4a", -0.0023, 0.0849, 0.4864], ["Ge", "4a", 0.0222, 0.417, 0.5151], ["Se", "4a", 0.3703, 0.0724, 0.6349], ["Se", "4a", 0.3823, 0.4305, 0.6252], ["Se", "4a", 0.4028, 0.2474, 0.103]], "relaxed_in": "r²SCAN", "starting_structure": "a calculated one from the Materials Project"}, "values": {"host_band_gap_eV": 0.45, "stable_charges": [0], "transition_levels": []}, "ground_state": {"method": "r²SCAN", "program": "our DFT code", "energy_above_hull_meV_per_atom": 20, "magnetic_order": "none"}, "notes_on_the_results": {"notes": ["The defect is neutral at every Fermi level, with no level found in the gap. No positive state was found to be stable in the gap. No negative state was found to be stable in the gap.", "Counting from the valence-band top, the study from r²SCAN's energies, in the same gap, has no level in the gap.", "At a charge of 0, it has 4 Se at 2.45 to 2.47 Å, where Ag had 4 Se at 2.62 to 2.65 Å."]}, "run_times": {"this_property": ["Our DFT code, r²SCAN single point (12 atoms, 32 k-points): 19 s on 4 vCPUs (AMD EPYC).", "Our DFT code, HSE06 single point with band energies, 2 runs (12 atoms, 63 k-points): 5.2 min (bands at 4 k-points) and 10 min (bands at 5 k-points) on 16 vCPUs.", "Our DFT code, HSE06 single point (12 atoms, 63 k-points): 2.1 min on 16 vCPUs (AMD EPYC).", "Our DFT code, r²SCAN single point with band energies (12 atoms, 4×4×4 k-mesh, bands at 4 k-points): 10 s on 16 vCPUs (Intel Xeon).", "Our DFT code, r²SCAN DFPT permittivity and Born charges with their ground state (12 atoms, 3×3×3 k-mesh): 13 min on 4 vCPUs (AMD EPYC).", "Our DFT code, r²SCAN DFPT Γ-point phonons with their ground state (12 atoms, 3×3×3 k-mesh): 2.2 min on 4 vCPUs (AMD EPYC 9R45).", "pydefect, finite-size charge corrections, 12 runs: 2 s each on 4 vCPUs (AMD EPYC), summing to 24 s.", "Its runs, timed or not, include those on the perfect crystal, and the semilocal search for the defect's structures."]}}